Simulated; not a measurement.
{"material": "amorphous SiO₂/largely crystalline HfO₂ with an oxide layer of 75% C and 25% Ag", "family": "dipole layers between amorphous silica and largely crystalline hafnia", "design": {"dopant": "C", "codopant": "Ag", "share": 25}, "added_cations_1e14_per_cm2": {"Ag": 1.81, "C": 5.44}, "method": "Learned potentials made this structure. NEP89 quenched the two films, and PET-MAD relaxed them, and then, with every mass set to 25 u, melted the middle of the stack at 5000 K, held it at 3200 K for 4.5 ps, cooled it to 1400 K in 9 ps and then to 100 K, and relaxed it. r²SCAN at 500 eV (PAW, Γ point, dipole correction) then relaxed it for up to 12 steps, towards 0.12 eV/Å. Atoms tagged 0 stayed where the potentials put them, and those tagged 2 moved as one body. The undoped stacks' and crystalline oxides' values were calculated beforehand in the DFT code, with the same PAW files. A threshold shift is the vacuum step of a blank, which is the same stack with a layer of HfO₂, less this stack's. In trials with C alone, no chain of bonds joined the silica to the hafnia in 12 of 16 cells. The shift of such a cell is that of two separate faces with the oxide between them, and not of a bonded gate stack. About half of the carbon was free CO₂.", "check_against_measurements": "This method missed its check: for six elements, differences between mean shifts were 0.32 V off, where 0.25 was allowed and predicting no change gives 0.44. That supports a large change's direction, and not its size. The other quantities are unchecked. No measured shift was compared for Ag. No measured shift was compared for C.", "limits": "There is no silicon channel, gate metal or fixed charge, and the layer was put at the interface by hand. The potentials have no explicit long-range electrostatics. PET-MAD's energies favour large dipoles more than r²SCAN's do, so it probably exaggerates differences between layers. The slab's free faces can set its gap. The melt's height is fixed by an assumed volume for each oxide, which the added thickness mostly repeats.", "note": "This is one small glass. Its step scatters from glass to glass by 0.6 to 1.2 V, depending on the layer, so only the mean of many is a prediction. A state's shares are as the DFT code divides it among the atoms, and another division would give other shares.", "zero_of_the_shifts": "The blank only adds HfO₂ to HfO₂, which should shift nothing, yet its vacuum step lies 0.26 ± 0.05 V from that of the stack with no layer, for an unknown cause. So the zero of these shifts is unsure by about that much, and those from the blank were mostly more negative than the measured ones.", "threshold_shift_of_all_cells_V": {"mean": -0.97, "standard_error": 0.121, "cells": 117, "mean_from_the_stack_with_no_layer": -0.696}, "r2SCAN": {"vacuum_step_hafnia_less_silica_eV": 0.465, "slab_gap_eV": 2.867, "highest_filled_state_shares": {"Si": 0.0, "O": 0.76, "Hf": 0.02, "C": 0.02, "Ag": 0.21}, "lowest_empty_state_shares": {"Si": 0.18, "O": 0.58, "Hf": 0.01, "C": 0.01, "Ag": 0.21}, "threshold_shift_V": -2.331, "largest_force_left_eV_per_angstrom": 0.23, "dopants": {"Ag": {"effective_coordination_number": 1.87, "oxygen_bond_angstrom": 2.132, "share_of_its_oxygens_on_Si": 0.25, "share_of_its_oxygens_on_Hf": 0.5}, "C": {"effective_coordination_number": 2.47, "oxygen_bond_angstrom": 1.223, "share_of_its_oxygens_on_Si": 0.0, "share_of_its_oxygens_on_Hf": 0.53}}, "Si_O_Si_bridges": 48, "oxygens_on_one_Si": 0, "O_O_bonds": 0}, "structure_from_the_learned_potentials": {"cell_angstrom": [10.5, 10.5, 30.0], "elements": "Si O O O O Si O Si O O O O O O O O Si O O O O Si Si O Si Si Si Si O O O O O O O O O Si O O O Si Si O O O Si O Si Si Si Si O O Si O O O O O O O Si Si O O Si Si O Si O O O O O O O Hf O O O O O O Hf Hf Hf Hf Hf Hf Hf O O Hf Hf Hf Hf Hf Hf Hf Hf Hf Hf O O O O O Hf O O O Hf O O Hf O O O O O O O O O O O O O Hf O O Hf O O O O O Hf O O O O O C O C O C O O C O O Ag O O O O O O C Ag C O", "tags": "000001100110010111111111100010001000000110111110011101001001010011111110221112121112121112222121111112212212211121221112221222122211222211122112111111111111111111111", "positions_angstrom": [[9.438, 1.567, 7.388], [3.667, 6.087, 7.548], [10.252, 8.343, 5.768], [7.912, 2.169, 7.541], [0.241, 3.894, 8.67], [0.905, 8.235, 11.963], [5.794, 1.562, 13.627], [0.986, 3.529, 7.296], [6.335, 0.138, 7.303], [6.82, 5.627, 11.657], [4.655, 10.05, 10.365], [3.45, 8.221, 9.071], [4.907, 9.695, 5.411], [1.459, 2.08, 10.982], [9.073, 8.654, 8.267], [1.244, 4.022, 12.909], [0.414, 5.309, 12.347], [6.837, 0.815, 11.321], [0.601, 5.247, 10.75], [4.159, 10.165, 12.873], [2.503, 8.589, 11.646], [6.324, 7.002, 10.806], [7.192, 1.566, 12.721], [0.906, 6.799, 12.763], [9.986, 4.871, 9.656], [6.342, 1.71, 7.658], [2.511, 9.424, 8.481], [1.383, 8.343, 5.971], [0.186, 9.368, 12.929], [2.467, 2.821, 7.419], [5.47, 8.047, 7.351], [5.261, 2.635, 6.842], [7.503, 3.176, 12.523], [9.355, 0.16, 6.608], [1.267, 4.969, 6.622], [10.402, 2.577, 6.532], [9.43, 6.233, 9.008], [3.481, 10.419, 5.823], [10.253, 1.352, 8.782], [1.739, 10.348, 9.573], [5.48, 6.537, 9.489], [2.72, 5.62, 6.301], [4.326, 1.301, 12.902], [8.696, 4.145, 10.36], [5.789, 1.792, 9.163], [5.237, 7.898, 11.674], [1.555, 2.444, 12.605], [7.583, 8.795, 6.023], [6.082, 9.27, 6.488], [5.451, 0.976, 10.48], [4.085, 9.098, 11.616], [9.184, 7.731, 9.598], [2.229, 6.995, 5.538], [9.985, 0.43, 11.08], [9.071, 9.065, 6.679], [2.196, 9.582, 5.253], [0.433, 1.512, 13.31], [1.453, 8.596, 7.577], [3.56, 4.339, 5.635], [7.728, 7.745, 10.397], [3.37, 10.364, 7.463], [10.428, 8.101, 10.621], [4.518, 7.212, 8.36], [3.714, 2.834, 6.322], [8.483, 0.714, 13.26], [9.303, 5.162, 12.675], [9.987, 0.342, 12.703], [8.072, 4.52, 11.813], [2.972, 2.067, 13.363], [0.64, 0.959, 10.071], [4.495, 1.907, 11.397], [3.457, 1.497, 5.392], [0.338, 9.808, 22.721], [3.842, 2.034, 22.929], [7.263, 0.844, 18.939], [7.268, 3.424, 19.002], [5.628, 0.657, 20.835], [7.341, 0.562, 24.31], [5.508, 3.339, 21.002], [7.336, 9.808, 22.722], [2.4, 3.49, 20.961], [8.557, 6.083, 20.309], [8.918, 3.234, 21.023], [5.588, 6.969, 24.74], [7.435, 4.587, 20.653], [3.84, 0.56, 24.308], [3.839, 6.38, 16.39], [7.28, 9.938, 20.587], [2.086, 7.766, 19.159], [2.089, 8.399, 23.205], [9.09, 3.152, 23.225], [9.087, 4.526, 24.694], [2.09, 1.712, 24.745], [9.146, 7.572, 19.268], [5.589, 8.399, 23.205], [0.298, 10.163, 20.681], [2.048, 2.237, 19.418], [5.675, 2.058, 19.32], [5.384, 7.468, 19.342], [3.963, 4.744, 20.676], [3.822, 10.169, 20.647], [7.338, 5.819, 24.32], [3.838, 5.819, 24.319], [5.535, 8.649, 21.088], [9.088, 6.968, 24.74], [5.588, 9.773, 24.672], [5.771, 5.83, 20.448], [2.087, 4.526, 24.694], [5.59, 3.151, 23.226], [3.869, 8.898, 19.057], [0.797, 6.207, 19.694], [2.104, 0.722, 20.903], [0.338, 5.818, 24.318], [3.486, 6.39, 19.662], [3.837, 4.559, 22.74], [0.34, 0.562, 24.308], [3.926, 3.726, 18.755], [5.152, 2.681, 17.249], [7.284, 8.414, 19.142], [0.338, 4.56, 22.739], [5.589, 4.527, 24.694], [7.339, 4.561, 22.739], [2.081, 8.688, 21.032], [0.339, 2.037, 22.93], [9.092, 9.771, 24.673], [2.088, 6.968, 24.738], [0.867, 4.737, 15.801], [3.839, 7.282, 22.923], [0.338, 7.282, 22.922], [9.089, 8.398, 23.205], [9.142, 8.631, 21.04], [9.732, 2.059, 17.339], [2.091, 3.151, 23.225], [9.09, 1.711, 24.747], [7.339, 7.282, 22.922], [7.341, 2.037, 22.931], [0.361, 0.449, 16.314], [1.507, 2.029, 17.382], [8.907, 2.089, 19.302], [5.592, 1.711, 24.747], [2.09, 9.774, 24.674], [0.31, 8.89, 19.036], [8.931, 0.588, 20.778], [3.834, 9.807, 22.72], [0.234, 5.342, 18.86], [3.8, 1.195, 19.152], [0.362, 1.505, 17.003], [4.236, 6.634, 14.594], [10.22, 4.571, 15.728], [5.389, 6.854, 17.455], [8.899, 8.255, 16.973], [4.315, 3.575, 17.472], [2.36, 7.498, 17.156], [6.715, 9.173, 14.978], [2.084, 9.665, 16.543], [9.903, 5.91, 18.043], [10.466, 7.914, 15.304], [4.606, 9.464, 15.891], [0.477, 4.122, 18.895], [0.289, 1.346, 19.511], [9.081, 4.421, 15.586], [9.69, 8.09, 16.131], [5.374, 5.231, 13.544], [5.661, 9.312, 15.428], [3.797, 4.326, 16.598]]}, "structure_after_r2SCAN": {"cell_angstrom": [10.5, 10.5, 30.0], "elements": "Si O O O O Si O Si O O O O O O O O Si O O O O Si Si O Si Si Si Si O O O O O O O O O Si O O O Si Si O O O Si O Si Si Si Si O O Si O O O O O O O Si Si O O Si Si O Si O O O O O O O Hf O O O O O O Hf Hf Hf Hf Hf Hf Hf O O Hf Hf Hf Hf Hf Hf Hf Hf Hf Hf O O O O O Hf O O O Hf O O Hf O O O O O O O O O O O O O Hf O O Hf O O O O O Hf O O O O O C O C O C O O C O O Ag O O O O O O C Ag C O", "tags": "000001100110010111111111100010001000000110111110011101001001010011111110221112121112121112222121111112212212211121221112221222122211222211122112111111111111111111111", "positions_angstrom": [[9.438, 1.567, 7.388], [3.667, 6.087, 7.548], [10.252, 8.343, 5.768], [7.912, 2.169, 7.541], [0.241, 3.894, 8.67], [0.883, 8.172, 11.97], [5.787, 1.482, 13.611], [0.986, 3.529, 7.296], [6.335, 0.138, 7.303], [6.78, 5.602, 11.666], [4.62, 10.018, 10.34], [3.45, 8.221, 9.071], [4.907, 9.695, 5.411], [1.431, 2.053, 11.002], [9.073, 8.654, 8.267], [1.211, 3.968, 12.932], [0.369, 5.241, 12.375], [6.812, 0.708, 11.309], [0.557, 5.197, 10.776], [4.113, 10.122, 12.848], [2.485, 8.513, 11.635], [6.322, 6.981, 10.798], [7.17, 1.479, 12.706], [0.836, 6.744, 12.772], [9.962, 4.861, 9.656], [6.342, 1.71, 7.658], [2.511, 9.424, 8.481], [1.383, 8.343, 5.971], [0.172, 9.296, 12.936], [2.467, 2.821, 7.419], [5.47, 8.047, 7.351], [5.261, 2.635, 6.842], [7.474, 3.069, 12.404], [9.355, 0.16, 6.608], [1.267, 4.969, 6.622], [10.402, 2.577, 6.532], [9.43, 6.233, 9.008], [3.481, 10.419, 5.823], [10.253, 1.352, 8.782], [1.732, 10.338, 9.57], [5.481, 6.526, 9.476], [2.72, 5.62, 6.301], [4.313, 1.257, 12.91], [8.641, 4.154, 10.312], [5.785, 1.763, 9.163], [5.228, 7.879, 11.658], [1.533, 2.396, 12.635], [7.583, 8.795, 6.023], [6.082, 9.27, 6.488], [5.437, 0.932, 10.474], [4.052, 9.068, 11.595], [9.181, 7.723, 9.598], [2.229, 6.995, 5.538], [9.987, 0.377, 11.098], [9.071, 9.065, 6.679], [2.196, 9.582, 5.253], [0.416, 1.447, 13.322], [1.453, 8.596, 7.577], [3.56, 4.339, 5.635], [7.723, 7.719, 10.392], [3.37, 10.364, 7.463], [10.421, 8.076, 10.612], [4.518, 7.212, 8.36], [3.714, 2.834, 6.322], [8.46, 0.639, 13.248], [9.256, 5.042, 12.672], [9.973, 0.269, 12.735], [8.02, 4.449, 11.788], [2.958, 2.022, 13.355], [0.621, 0.935, 10.089], [4.492, 1.858, 11.398], [3.457, 1.497, 5.392], [-0.401, 8.755, 22.566], [3.104, 0.981, 22.774], [6.547, -0.198, 18.777], [6.549, 2.383, 18.837], [4.904, -0.386, 20.668], [6.602, -0.491, 24.155], [4.773, 2.286, 20.835], [6.598, 8.754, 22.568], [1.654, 2.438, 20.787], [7.822, 5.043, 20.22], [8.18, 2.176, 20.862], [4.85, 5.916, 24.586], [6.702, 3.529, 20.502], [3.102, -0.493, 24.153], [3.092, 5.427, 16.206], [6.557, 8.904, 20.433], [1.341, 6.718, 19.011], [1.35, 7.346, 23.05], [8.351, 2.099, 23.07], [8.349, 3.473, 24.539], [1.352, 0.659, 24.59], [8.388, 6.505, 19.139], [4.851, 7.346, 23.05], [-0.44, 9.103, 20.523], [1.312, 1.174, 19.261], [4.962, 1.014, 19.148], [4.631, 6.433, 19.202], [3.218, 3.687, 20.525], [3.089, 9.133, 20.494], [6.6, 4.765, 24.165], [3.1, 4.766, 24.164], [4.786, 7.605, 20.926], [8.35, 5.914, 24.585], [4.849, 8.72, 24.517], [5.033, 4.752, 20.217], [1.348, 3.473, 24.539], [4.852, 2.097, 23.071], [3.107, 7.857, 18.907], [0.048, 5.121, 19.417], [1.362, -0.326, 20.749], [-0.4, 4.765, 24.163], [2.734, 5.359, 19.548], [3.098, 3.505, 22.585], [-0.399, -0.491, 24.153], [3.123, 2.722, 18.576], [4.408, 1.703, 17.096], [6.538, 7.358, 19.003], [-0.401, 3.507, 22.584], [4.85, 3.474, 24.539], [6.601, 3.507, 22.584], [1.328, 7.632, 20.865], [-0.399, 0.984, 22.775], [8.353, 8.718, 24.518], [1.349, 5.915, 24.584], [-0.069, 3.661, 15.608], [3.101, 6.229, 22.768], [-0.4, 6.228, 22.767], [8.351, 7.344, 23.05], [8.405, 7.588, 20.884], [9.009, 0.999, 17.12], [1.352, 2.098, 23.07], [8.352, 0.658, 24.592], [6.6, 6.228, 22.767], [6.602, 0.983, 22.776], [-0.305, -0.377, 15.851], [0.776, 1.016, 17.21], [8.208, 1.057, 19.137], [4.853, 0.658, 24.592], [1.352, 8.72, 24.518], [-0.446, 7.813, 18.876], [8.206, -0.45, 20.619], [3.096, 8.754, 22.565], [-0.607, 4.251, 18.665], [3.076, 0.163, 19.004], [-0.342, 0.546, 16.73], [3.488, 5.849, 14.43], [9.281, 3.565, 15.478], [4.605, 5.913, 17.275], [8.077, 7.242, 16.823], [3.566, 2.596, 17.317], [1.584, 6.501, 16.964], [6.019, 8.089, 14.807], [0.973, 8.474, 16.269], [9.026, 4.812, 17.878], [9.252, 6.857, 14.865], [4.103, 8.813, 15.902], [-0.422, 3.018, 18.754], [-0.436, 0.239, 19.296], [8.138, 3.483, 15.287], [8.683, 7.05, 15.849], [5.095, 5.508, 13.237], [5.059, 8.444, 15.359], [3.092, 3.376, 16.433]]}, "run_times": ["melt and quench of 2 cells with the learned potential PET-MAD, 64 runs (165 atoms): 2,186 to 5,695 s each on 4 vCPUs (AMD EPYC, Intel Xeon).", "r²SCAN relaxation, 126 runs (165 atoms): 220 to 1,682 s each on 16 vCPUs (AMD EPYC, Intel Xeon).", "HSE06 single point, 4 runs (165 atoms): 579 to 944 s each on 16 vCPUs (AMD EPYC, Intel Xeon)."]}